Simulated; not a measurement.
{"formula": "Ag2Te2O7", "space_group": "Imma", "property": "phonon spectrum", "method": {"name": "harmonic phonons by finite displacements in r²SCAN", "program": "Our DFT code for the forces and phonopy 4.13 for the interpolation, with our own scripts for the force constants and sums", "known_error": "In our tests of r²SCAN, 11 of 136 crystals with a measured structure had an imaginary mode, and in 7 crystals whose lowest mode was at 20i to 73i cm⁻¹, VASP's lay within 9 cm⁻¹ of it."}, "notes": ["The force constants are from frozen waves at 5 distinct wavevectors, on a superlattice that is at least 14 Å across. The softest waves were calculated again with more k-points.", "The electrons are smeared by 0.15 eV, which weakens any anomaly that comes from the Fermi surface.", "The zone's boundary is listed only where a wave doubles the cell.", "In a metal an imaginary mode can depend on the functional: in our test on a compound without moments, one of about 70i cm⁻¹ in r²SCAN was a real 75 in PBEsol.", "The k-points can move a metal's low modes far: in our tests a denser mesh raised one by half in one metal, and made a large imaginary one real in another.", "The dispersion's lines are in the reciprocal axes of the conventional cell, and run from Γ up to the wave that doubles the primitive cell. A point with * is interpolated, which is least sure for the lowest branches, and can make a real mode imaginary.", "A negative frequency is an imaginary one.", "Wavevectors q are in the reciprocal axes of the conventional cell. After ≡ comes the shortest equivalent one.", "The values leave out spin–orbit coupling.", "The remaining notes are on the crystal's structure and ground state.", "r²SCAN puts Cu's and Ag's filled d levels too high, so such a compound's gap is typically 0.8 to 1.5 eV too narrow, and can close."], "caution": "Some of these results are doubtful; see the notes after them.", "values": {"has_imaginary_modes": true, "most_imaginary_frequency_cm-1": -52, "most_imaginary_at": "Γ", "highest_frequency_cm-1": 782, "optical_frequencies_at_gamma_cm-1": [-52, 46, 52, 66, 67, 70, 76, 77, 77, 81, 85, 90, 104, 113, 128, 140, 152, 160, 195, 198, 202, 211, 215, 216, 229, 249, 252, 257, 258, 265, 293, 294, 300, 305, 308, 315, 320, 362, 371, 372, 385, 401, 405, 405, 411, 412, 427, 445, 461, 591, 603, 611, 614, 630, 650, 667, 674, 706, 710, 717, 725, 757, 776], "frequencies_at_zone_boundary_cm-1": {"q = (1/2, 0, 1/2)": [14, 46, 46, 51, 63, 65, 65, 65, 80, 80, 91, 95, 96, 99, 104, 114, 130, 139, 139, 158, 168, 176, 192, 192, 197, 207, 220, 237, 242, 255, 260, 264, 275, 285, 292, 294, 313, 328, 331, 351, 353, 356, 372, 376, 378, 398, 411, 416, 418, 425, 435, 457, 606, 615, 616, 628, 629, 660, 668, 688, 688, 700, 709, 726, 765, 776], "q = (0, 0, 1) ≡ (0, 1, 0)": [28, 42, 53, 71, 72, 72, 74, 75, 80, 85, 86, 91, 94, 101, 117, 122, 139, 142, 148, 160, 161, 165, 168, 186, 204, 216, 220, 227, 240, 242, 248, 289, 292, 297, 299, 300, 302, 327, 348, 353, 371, 374, 375, 380, 384, 384, 385, 386, 405, 411, 442, 468, 589, 614, 622, 629, 635, 638, 643, 695, 697, 718, 729, 742, 749, 782], "q = (0, 1/2, 1/2)": [36, 40, 45, 53, 55, 68, 68, 72, 75, 76, 80, 96, 99, 100, 108, 115, 121, 126, 146, 159, 163, 168, 172, 190, 204, 214, 216, 227, 249, 262, 267, 279, 283, 284, 287, 302, 317, 320, 327, 331, 345, 370, 378, 380, 389, 393, 393, 410, 416, 420, 445, 471, 608, 619, 623, 634, 638, 649, 658, 664, 685, 693, 722, 744, 749, 779], "q = (1/2, 1/2, 0)": [45, 45, 56, 56, 64, 64, 74, 74, 81, 81, 89, 89, 95, 95, 101, 101, 133, 133, 139, 139, 183, 183, 187, 187, 195, 195, 223, 223, 266, 266, 273, 273, 275, 275, 293, 293, 316, 316, 334, 334, 365, 365, 377, 377, 390, 390, 402, 402, 425, 425, 447, 447, 600, 600, 611, 611, 641, 641, 687, 687, 703, 703, 724, 724, 770, 770]}, "dispersion_cm-1": {"(ζ, 0, 0)": {"ζ = 0": [-52, 0, 0, 0, 46, 52, 66, 67, 70, 76, 77, 77, 81, 85, 90, 104, 113, 128, 140, 152, 160, 195, 198, 202, 211, 215, 216, 229, 249, 252, 257, 258, 265, 293, 294, 300, 305, 308, 315, 320, 362, 371, 372, 385, 401, 405, 405, 411, 412, 427, 445, 461, 591, 603, 611, 614, 630, 650, 667, 674, 706, 710, 717, 725, 757, 776], "ζ = 1/2*": [22, 44, 49, 54, 61, 71, 72, 79, 79, 80, 84, 89, 90, 105, 110, 116, 117, 117, 152, 153, 158, 180, 183, 187, 205, 211, 219, 230, 246, 263, 268, 271, 280, 285, 294, 297, 308, 311, 344, 344, 350, 365, 371, 386, 390, 392, 394, 411, 424, 426, 433, 456, 595, 599, 608, 617, 635, 657, 670, 685, 702, 705, 718, 733, 769, 772], "ζ = 1": [28, 42, 53, 71, 72, 72, 74, 75, 80, 85, 86, 91, 94, 101, 117, 122, 139, 142, 148, 160, 161, 165, 168, 186, 204, 216, 220, 227, 240, 242, 248, 289, 292, 297, 299, 300, 302, 327, 348, 353, 371, 374, 375, 380, 384, 384, 385, 386, 405, 411, 442, 468, 589, 614, 622, 629, 635, 638, 643, 695, 697, 718, 729, 742, 749, 782]}, "(0, ζ, 0)": {"ζ = 0": [-52, 0, 0, 0, 46, 52, 66, 67, 70, 76, 77, 77, 81, 85, 90, 104, 113, 128, 140, 152, 160, 195, 198, 202, 211, 215, 216, 229, 249, 252, 257, 258, 265, 293, 294, 300, 305, 308, 315, 320, 362, 371, 372, 385, 401, 405, 405, 411, 412, 427, 445, 461, 591, 603, 611, 614, 630, 650, 667, 674, 706, 710, 717, 725, 757, 776], "ζ = 1/2*": [40, 42, 49, 60, 65, 67, 67, 71, 74, 77, 78, 84, 90, 94, 109, 112, 120, 134, 134, 154, 165, 169, 192, 196, 198, 209, 214, 231, 250, 259, 263, 270, 280, 291, 292, 300, 317, 318, 328, 328, 369, 371, 373, 379, 389, 399, 402, 402, 407, 420, 443, 466, 596, 612, 614, 617, 635, 650, 663, 670, 703, 706, 722, 737, 756, 780], "ζ = 1": [28, 42, 53, 71, 72, 72, 74, 75, 80, 85, 86, 91, 94, 101, 117, 122, 139, 142, 148, 160, 161, 165, 168, 186, 204, 216, 220, 227, 240, 242, 248, 289, 292, 297, 299, 300, 302, 327, 348, 353, 371, 374, 375, 380, 384, 384, 385, 386, 405, 411, 442, 468, 589, 614, 622, 629, 635, 638, 643, 695, 697, 718, 729, 742, 749, 782]}, "(0, 0, ζ)": {"ζ = 0": [-52, 0, 0, 0, 46, 52, 66, 67, 70, 76, 77, 77, 81, 85, 90, 104, 113, 128, 140, 152, 160, 195, 198, 202, 211, 215, 216, 229, 249, 252, 257, 258, 265, 293, 294, 300, 305, 308, 315, 320, 362, 371, 372, 385, 401, 405, 405, 411, 412, 427, 445, 461, 591, 603, 611, 614, 630, 650, 667, 674, 706, 710, 717, 725, 757, 776], "ζ = 1/2*": [15, 44, 48, 55, 57, 60, 65, 72, 74, 77, 78, 80, 95, 110, 112, 116, 125, 129, 132, 163, 169, 172, 178, 179, 197, 220, 233, 237, 238, 251, 257, 279, 285, 290, 291, 297, 310, 314, 321, 324, 368, 374, 376, 382, 385, 391, 397, 408, 409, 421, 443, 471, 608, 616, 617, 623, 637, 646, 663, 680, 688, 700, 721, 724, 757, 778], "ζ = 1": [28, 42, 53, 71, 72, 72, 74, 75, 80, 85, 86, 91, 94, 101, 117, 122, 139, 142, 148, 160, 161, 165, 168, 186, 204, 216, 220, 227, 240, 242, 248, 289, 292, 297, 299, 300, 302, 327, 348, 353, 371, 374, 375, 380, 384, 384, 385, 386, 405, 411, 442, 468, 589, 614, 622, 629, 635, 638, 643, 695, 697, 718, 729, 742, 749, 782]}}, "density_of_states": {"bin_width_cm-1": 40, "percent_of_modes": [1, 13, 9, 6, 6, 6, 7, 8, 5, 9, 6, 3, 0, 0, 1, 7, 3, 5, 3, 2], "percent_imaginary": 0.1}, "mean_frequency_cm-1": null, "zero_point_energy_meV_per_atom": null, "vibrational_entropy_J_per_K_mol_atoms": null, "isochoric_heat_capacity_J_per_K_mol_atoms": null}, "structure": {"cell": {"a": 7.299, "b": 10.229, "c": 7.578}, "sites": [["Ag", "4a", 0, 0, 0], ["Ag", "4c", 0.25, 0.25, 0.25], ["Te", "4b", 0, 0, 0.5], ["Te", "4d", 0.25, 0.25, 0.75], ["O", "4e", 0, 0.25, 0.8394], ["O", "8h", 0, 0.0837, 0.2826], ["O", "16j", 0.2023, 0.1205, 0.5731]], "relaxed_in": "r²SCAN", "starting_structure": "a calculated one from the Materials Project"}, "ground_state": {"method": "r²SCAN", "program": "our DFT code", "energy_above_hull_meV_per_atom": 0, "magnetic_order": "none"}, "notes_on_the_results": {"notes": ["There are imaginary modes at 1 of the 5 wavevectors that were calculated. The lowest calculated mode is 52i cm⁻¹ at Γ. It has 100% of its kinetic energy on O. O moves furthest. So the crystal, as calculated, would distort at 0 K, unless zero-point motion prevents it. Heat can make such a structure stable, which harmonic phonons can't show.", "The sums over the modes don't count as values, since they need every mode to be real. With every imaginary mode, which is 0.1% of all, taken as a real one of the same size, the sums over the zone give a mean frequency of 319 cm⁻¹, a zero-point energy of 59.4 meV per atom, and at 298 K an entropy of 24.6 and a heat capacity of 19.8 J/(K·mol of atoms). The lowest gap in the spectrum runs from 471 to 589 cm⁻¹.", "It's calculated as a metal, without LO–TO splitting, so if the real crystal has a gap, the top of each band of modes may be too low.", "The remaining notes are on the crystal's structure and ground state.", "Spin–orbit coupling takes the ground state's density of states at the Fermi level from 0.09 to 0.04 per eV per atom."]}, "run_times": {"this_property": ["Our DFT code, r²SCAN single point, 171 runs: from 12 s (22 atoms, 192 k-points) to 2.8 min (44 atoms, 192 k-points) on 16 vCPUs (AMD EPYC), summing to 4.1 h.", "phonopy, phonon spectrum and thermal properties from given force constants (22 atoms): 2 s on 4 vCPUs (AMD EPYC).", "phonopy, phonon density of states from given force constants (22 atoms): 2 s on 4 vCPUs (AMD EPYC).", "phonopy, phonon dispersion from given force constants (22 atoms): 2 s on 4 vCPUs (AMD EPYC).", "Together these used 66 vCPU-hours."]}}